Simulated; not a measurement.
{"property": "XPS core-level shifts at a defect", "host": "4H-SiC", "formula": "SiC", "space_group": "P6_3mc", "defect": "Sc on a site of Si next to a vacancy of C", "symbol": "Sc_Si–v_C(-1)", "charge": -1, "series": ["Core-level shifts of Sc in 4H-SiC", "Core-level shifts of the host's atoms around a guest on a site of Si next to a vacancy of C in 4H-SiC"], "method": "Every value is calculated by DFT, and not measured, in the plane-wave PAW program VASP 6.6.1. The cell has 160 sites, on a lattice from r²SCAN in our DFT code, with one mean-value k-point, a cutoff of 410 eV and the PAW files C, Sc_sv and Si_GW. The start is the lowest state of this charge in an earlier search of many sites, shapes and spins, in r²SCAN and HSE06. Its relaxation is in the meta-GGA r²SCAN, as a closed shell. That state's bonds, charges and core levels are used to choose at most three atoms, within 5.5 Å of the defect. On that structure, r²SCAN, the screened hybrid HSE06 and the GGA PBEsol give each one's binding energy as the difference of two total energies (ΔSCF), without and with a whole core hole. Its electron leaves the cell, the valence electrons relax, and the atoms and the other core electrons are held. The hole has no spin, and there is no spin–orbit coupling. Such an energy holds a constant of the PAW file, so only its shift is given, from a reference in the same supercell. Our own code aligns each cell with the perfect one by its far atoms' core levels, and takes out the potential of a charged defect's images, as Kumagai and Oba's point charges (Phys. Rev. B 89, 195205) in the crystal's calculated static permittivity. Bader charges are from critic2, with the smooth valence density summed in the whole density's basins, so they can differ from all-electron ones. The warm-ups start from neutral atoms' density, which in a charged cell draws a harmless warning from VASP's mixer (BRMIX).", "definitions": "A positive shift is to a higher binding energy. It's that between two peaks of one sample, with one Fermi level, in the limit of few defects. A defect that moves the Fermi level also moves all the peaks together, which isn't counted. A charged defect's own potential is counted, with no screening by free carriers or by a nearby defect of the other sign. The initial-state part is from the Kohn–Sham core level in the ground state, and the screening part is the rest, which is negative where the electrons screen the hole better than at the reference. The final state is the one that an SCF with a closed shell reached, and there are no satellites, widths or intensities. Few atoms lie beside a dilute defect, so a shift doesn't show that its peak could be seen. A small v is a vacancy.", "lab_check": "This method missed its lab check, whose mark was a mean miss of 25%. On 36 shifts of a host's atom with one or two known bonds changed, r²SCAN's mean miss was 0.63 eV, or 56% of the measured shifts' mean size (59% in HSE06 and 52% in PBEsol). Of the 34 that were measured at 0.3 eV or more, it gave 33 the right sign and 1 almost no shift, but it gave the smaller shift of Si–H in silicon the wrong sign. All are lines of O, C, Si, Ge or As, so no metal's line was checked, and none was measured at a lone defect in a bulk crystal. They are of the same bond at a surface, at an interface or in a film, where its strain, screening and charge differ. Our shift was too large in 13 of the 14 where our defect was charged (mostly O–H), and too small in 15 of the 22 where it was neutral. On 6 shifts between two forms of a guest, mostly in heavily doped or implanted samples, r²SCAN's mean miss was 2.55 eV (89%), with every sign right. Most of that miss is from two shifts in SiO₂ between forms of opposite charge, which it made about 2.5 times too large.", "known_error": "In our tests in r²SCAN, a cell about twice as large moved 35 shifts at 16 charged defects by a mean 0.02 eV (1.5% of their mean size) and at most 0.08, and 12 shifts at 6 neutral ones by a mean 0.04 eV (6%) and at most 0.15, at a deep defect in silicon. A cutoff of 600 eV with harder PAW files for the light elements moved 20 shifts by a mean 0.01 eV (0.7%). Like atoms' core levels in the perfect cells differ by up to 0.04 eV, and mostly by under 0.01, so a shift of under 0.1 eV means little. Searching 61 defects again, with three times the random moves, found a lower state at 7 of their 183 stable charges (4%).", "notes": ["In the search for starts, another spin was too close to this closed shell to tell which is lower.", "Any electrons in the empty site are counted in its neighbours' Bader charges, and can be shared out unevenly among like atoms, so only their sum is reliable.", "In our tests on a few gas molecules, the frozen core of this PAW file for Si made Si 2p shifts about 10% larger than all-electron ΔSCF's in PySCF with bonds to F or Cl, and about 20% with bonds to O."], "lines": [{"line": "Sc 2p", "atom": "Sc1", "which": "the defect's own Sc", "neighbours_in_r²SCAN": "4 C at 2.15 to 2.90 Å and 1 Si at 2.70 Å", "Bader_charge_in_r²SCAN_e": 1.61, "against": "the line of Sc_Si(-1) in the same crystal", "shift_eV": {"r²SCAN": 0.05, "HSE06": 0.0, "PBEsol": 0.06}, "agreement_between_methods": "The three methods agree that it's within 0.1 eV of zero. They span 0.06 eV.", "parts_in_r²SCAN_eV": {"initial_state": 0.5, "screening": -0.45}, "alignment_and_images_included_in_r²SCAN_eV": -0.05, "reference_sites_in_r²SCAN": [{"neighbours": "4 C at 2.11 to 2.14 Å", "Bader_charge_e": 1.7}]}, {"line": "C 1s", "atom": "C5", "which": "the C whose bonds the defect changes most, or one of several such, which is on or near a site of its own, 2.1 Å from the nearest part of the defect", "neighbours_in_r²SCAN": "3 Si at 1.82 to 1.84 Å and 1 Sc at 2.15 Å", "Bader_charge_in_r²SCAN_e": -2.62, "against": "the line of C on the same kind of site in the perfect crystal", "shift_eV": {"r²SCAN": -1.37, "HSE06": -1.39, "PBEsol": -1.28}, "shift_from_the_mean_line_of_all_its_sites_eV": {"r²SCAN": -1.39, "HSE06": -1.42, "PBEsol": -1.31}, "agreement_between_methods": "The three methods agree on the sign. They span 0.11 eV, or 8% of their mean size.", "parts_in_r²SCAN_eV": {"initial_state": -1.26, "screening": -0.11}, "alignment_and_images_included_in_r²SCAN_eV": -0.37, "reference_sites_in_r²SCAN": [{"is_this_atom's": true, "share": 0.5, "neighbours": "4 Si at 1.88 to 1.90 Å", "Bader_charge_e": -2.73, "shift_from_the_mean_eV": -0.03}, {"share": 0.5, "neighbours": "4 Si at 1.89 Å", "Bader_charge_e": -2.73, "shift_from_the_mean_eV": 0.03}]}, {"line": "Si 2p", "atom": "Si4", "which": "the Si whose bonds the defect changes most, or one of several such, which is on or near a site of its own, 1.9 Å from the nearest part of the defect", "neighbours_in_r²SCAN": "3 C at 1.90 to 1.91 Å", "Bader_charge_in_r²SCAN_e": 1.62, "against": "the line of Si on the same kind of site in the perfect crystal", "shift_eV": {"r²SCAN": -1.52, "HSE06": -1.5, "PBEsol": -1.33}, "shift_from_the_mean_line_of_all_its_sites_eV": {"r²SCAN": -1.5, "HSE06": -1.48, "PBEsol": -1.31}, "agreement_between_methods": "The three methods agree on the sign. They span 0.19 eV, or 13% of their mean size.", "parts_in_r²SCAN_eV": {"initial_state": -1.16, "screening": -0.36}, "alignment_and_images_included_in_r²SCAN_eV": -0.37, "reference_sites_in_r²SCAN": [{"share": 0.5, "neighbours": "4 C at 1.88 to 1.89 Å", "Bader_charge_e": 2.74, "shift_from_the_mean_eV": -0.02}, {"is_this_atom's": true, "share": 0.5, "neighbours": "4 C at 1.89 to 1.90 Å", "Bader_charge_e": 2.73, "shift_from_the_mean_eV": 0.02}]}], "structure_in_r²SCAN": {"shape": "One Sc lies 0.43 Å from a 4-fold site of Si, with 4 C at 2.15 to 2.90 Å and 1 Si at 2.70 Å. A 4-fold site of C is empty, 1.50 Å from the Sc. The empty site of C is of kind 1 of 2, which has 4 Si at 1.88 to 1.90 Å in the perfect crystal. The site of Si that holds Sc is of kind 1 of 2, which has 4 C at 1.88 to 1.89 Å in the perfect crystal.", "largest_force_eV_per_Å": 0.02, "triplet_above_the_closed_shell_at_this_structure_and_k_point_eV": 0.55, "nearest_and_most_shifted_atoms": {"columns": "atom, x, y and z (Å from the defect's middle), Bader charge (e), and initial-state shift (eV; C 1s, Sc 2p and Si 2p) from its own site in the perfect crystal, or for one of the defect's own atoms from its reference", "rows": ["Sc1 0.003 0.734 0.164 +1.61 +0.50", "Si2 -1.415 -1.692 0.545 +1.95 -0.04", "Si3 1.412 -1.687 0.558 +1.93 -0.09", "Si4 -0.010 -0.714 -2.109 +1.62 -1.16", "C5 1.673 2.022 -0.236 -2.62 -1.26", "C6 -1.670 2.019 -0.236 -2.62 -1.23", "C7 -0.001 1.005 2.416 -2.64 -1.14", "C8 -0.002 1.100 -2.718 -2.73 -0.30", "C9 2.955 -0.724 -0.151 -2.64 +0.21", "C10 -2.960 -0.732 -0.157 -2.65 +0.20", "Si11 1.568 1.967 -2.072 +2.74 -0.54", "Si12 -1.569 1.967 -2.074 +2.73 -0.53", "C13 1.511 -3.405 -0.167 -2.73 -0.12", "C14 -1.517 -3.417 -0.168 -2.73 -0.10", "Si15 3.070 1.073 0.457 +2.74 -0.47", "Si16 -3.068 1.066 0.454 +2.74 -0.47", "Si17 1.519 0.154 2.998 +2.73 -0.51", "Si18 1.545 3.709 0.445 +2.75 -0.52"]}, "references": {"Sc_Si(-1)": "One Sc lies on a 4-fold site of Si, with 4 C at 2.11 to 2.14 Å. The site of Si that holds Sc is of kind 1 of 2, which has 4 C at 1.88 to 1.89 Å in the perfect crystal."}, "primitive_cell_Å": ["3.0779 0.0000 0.0000", "-1.5390 2.6655 0.0000", "0.0000 0.0000 10.0772"], "supercell_matrix": [[0, 4, 0], [2, -1, -1], [-5, -2, 0]], "nearest_image_Å": 12.3}, "run_times": ["r²SCAN relaxation in VASP, with core levels and a triplet's single point, 2 runs (159 to 160 atoms): 365 to 446 s each on 16 vCPUs (AMD EPYC).", "r²SCAN relaxation of the perfect cell in VASP, with core levels and Bader charges (160 atoms): 369 s on 16 vCPUs (AMD EPYC).", "r²SCAN single point in VASP, and its Bader charges in critic2, 3 runs (159 to 160 atoms): 177 to 228 s each on 16 vCPUs (AMD EPYC, Intel Xeon).", "r²SCAN single points without a core hole and with each, in VASP, from a semilocal warm-up, 4 runs (159 to 160 atoms): 379 to 1,322 s each on 16 vCPUs (AMD EPYC).", "HSE06 single point without a core hole, in VASP, from a semilocal warm-up, 3 runs (159 to 160 atoms): 411 to 651 s each on 16 vCPUs (AMD EPYC).", "HSE06 single point with a core hole, in VASP, from a semilocal warm-up, 8 runs (159 to 160 atoms): 397 to 755 s each on 16 vCPUs (AMD EPYC, Intel Xeon).", "PBEsol single points without a core hole and with each, in VASP, from a semilocal warm-up, 4 runs (159 to 160 atoms): 191 to 555 s each on 16 vCPUs (AMD EPYC, Intel Xeon).", "PBEsol single point without a core hole, in VASP, from a semilocal warm-up (160 atoms): 72 s on 16 vCPUs (AMD EPYC)."]}